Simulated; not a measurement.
{"formula": "Zr2Se3S", "space_group": "Pmn2_1", "property": "spin–orbit splittings at the band edges", "method": {"name": "r²SCAN with spin–orbit coupling", "program": "dft", "known_error": "In our tests on 11 semiconductors with no atom heavier than tellurium, r²SCAN's split-off energies were typically 5% under the measured ones (in Carrier and Wei, arXiv:cond-mat/0403409), while its gaps are usually too narrow, and its spin splittings have had only one test against measurement (Sakano et al., arXiv:1205.3005)."}, "notes": ["The bands, and so the gap, were made self-consistent with spin–orbit coupling, with no atom moved.", "Coordinates of k are in the reciprocal axes of the conventional cell."], "caution": "Some of these results are doubtful; see the notes after them.", "structure": {"cell": {"a": 3.762, "b": 6.513, "c": 12.418}, "sites": [["Zr", "2a", 0, 0.0804, 0], ["Zr", "2a", 0, 0.4146, 0.4987], ["Se", "2a", 0, 0.4163, 0.1253], ["Se", "2a", 0, 0.7491, 0.8703], ["Se", "2a", 0, 0.75, 0.3713], ["S", "2a", 0, 0.0837, 0.6108]], "relaxed_in": "r²SCAN+rVV10", "starting_structure": "a calculated one from the Open Quantum Materials Database"}, "values": {"r²SCAN_gap_without_the_coupling_eV": 0.82, "r²SCAN_gap_with_the_coupling_eV": 0.71, "valence_top_at": "Γ", "conduction_bottom_at": "zone-boundary point k = (0.5, 0.5, 0)", "valence_spin_splitting_meV": 0, "valence_spin_splitting_coefficient_α_eV_Å": 0.1, "conduction_spin_splitting_meV": 0}, "ground_state": {"method": "r²SCAN+rVV10", "program": "dft", "energy_above_hull_meV_per_atom": 7, "magnetic_order": "none"}, "notes_on_the_results": {"notes": ["Without the coupling, the valence edge at Γ has three levels within 77 meV. With it, the second pair of levels there lies 54 meV lower than the first, and the third 171 meV lower. The closest fit to one threefold level has a split-off energy of 133 meV. That doesn't count as a value, since without the coupling another level lies only 91 meV beyond them, and may be among those pairs.", "Without the coupling, the conduction edge isn't a threefold level that lies clear of the other bands, so it gets no split-off energy.", "Spins at the valence edge: the band's two branches lie within 1 meV of each other. Near Γ they part by 2αk, with a linear coefficient α of 0.10 eV Å along [1 0 0], 0.07 along [0 1 0], and next to nothing at right angles to both. The spins circle round the point at right angles to k, in Rashba's pattern. Their component along any one axis makes up at most 76% of their squared length, with each direction of k weighted by its splitting squared. But the spin–orbit field that splits the branches keeps less to one axis than the spins do, since they follow it more fully along some axes than along others. The field's share, which is the largest α² over the sum of α² along α's three principal axes, is 63%, and counts as the overall share. Rashba's pattern makes up 93% of the spins' squared length, with the same weights.", "Spins at the conduction edge: the band's two branches lie within 1 meV of each other. At the zone-boundary point k = (0.5, 0.5, 0) the level is fourfold, or nearly, so no one linear coefficient describes it. In the directions that were tried, a step of 0.004 Å⁻¹ parts the two levels nearest the gap as an α of up to 0.10 eV Å would, which doesn't count.", "The remaining notes are on the crystal's structure and ground state.", "At its size, the gap in r²SCAN+rVV10 is typically 20 to 40% too narrow, by our tests, and can be under half the real one."]}, "run_times": {"this_property": ["r²SCAN single point, 2 runs (12 atoms): 13 s (30 k-points) and 25 s (150 k-points) on 4 vCPUs (AMD EPYC).", "r²SCAN single point with band energies (12 atoms, 80 k-points, bands at 98 k-points): 24 s on 16 vCPUs (AMD EPYC).", "r²SCAN single point with band energies (12 atoms, 80 k-points, bands at 9 k-points): 17 s on 4 vCPUs (AMD EPYC).", "r²SCAN+SOC single point with band energies (12 atoms, 60 k-points, with a search for the band edges over many further k-points): 76 s on 16 vCPUs (AMD EPYC).", "Together these used 30 vCPU-minutes."]}}